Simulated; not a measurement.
{"material": "amorphous Ta₀.₇Ga₀.₃O₂.₂ on 4H-SiC", "family": "amorphous insulators on GaN and silicon carbide", "design": {"channel": "4H-SiC", "host": "Ta", "guest": "Ga", "share": 0.3, "nitrogen": 0}, "what": "band alignment of amorphous Ta₀.₇Ga₀.₃O₂.₂ on 4H-SiC(0001)", "method": "The line-up is the mean of 10 stacks in r²SCAN, and the insulator's edges are the median of 6 vibrating cells in dielectric-dependent PBE0. All were quenched with the learned potential PET-MAD. The channel's edges are HSE06's, with spin–orbit coupling. The code is our DFT code, but for the channel's lattice and spin–orbit shift and the permittivity, which are VASP's. The interfaces are abrupt, with no interlayer. A stack has a gap if r²SCAN gives it over 0.3 eV at its one k-point. The others are averaged in, and the barriers are unsound if they are the majority. The optical permittivity is from r²SCAN in VASP.", "check_against_measurements": {"summary": "Barriers for holes were compared with 18 photoemission values from three groups, mostly of simple oxides on GaN. A change of insulator within one group's values was 0.63 eV off, against 1.03 eV for predicting no change, but among the metal oxides alone it was hardly better than predicting no change. Barriers for electrons failed the same check (1.6 eV off, no better than no change), and oxynitrides, the interface's own dipole and the other properties are unchecked.", "properties": {"barrier for holes": {"bar": "missed, with an error in a change of 0.63 eV, where 0.5 was allowed and predicting no change gives 1.03", "least_change_taken_as_resolved": "0.65 eV"}}, "failed": {"barrier for electrons": "an error in a change of 1.63 eV, against a bar of 0.50 and 1.60 for predicting no change"}}, "known_limit": "Against 12 measured cases on GaN and SiC, ten of this method's conduction edges were within about 0.8 eV, as often high as low. MgO's was about 3 eV too low, and that of an oxide of Al and Ti 1.5 eV too high. So a change in the barrier for electrons between insulators was no better than predicting none.", "caveats": ["By our own rule, a cell is partly crystallised if its cations' strongest Bragg peak is over half a perfect crystal's. Glassy ones have 0.15 to 0.4 of it, and some lie between.", "The hybrid's gaps of these glasses can miss those of real films by about 2 eV either way. Silica's is 9.9 eV against a measured 8.9 (Afanas'ev and Stesmans, 2000), and MgO's barriers on GaN are 2.3 eV for holes and 0.1 for electrons, against a measured 1.2 and 2.8 (Supardan and colleagues, 2019)."], "percent_of_stacks_with_a_gap": 100.0, "channel_gap_ev": 3.137, "values": {"electron_barrier_ev": 0.541, "hole_barrier_ev": 2.376, "insulator_gap_ev": 6.054, "density_g_cm3": 6.275, "optical_permittivity": 3.552}, "standard_errors_of_sampling": {"electron_barrier_ev": 0.109, "hole_barrier_ev": 0.093, "insulator_gap_ev": 0.101, "density_g_cm3": 0.144, "optical_permittivity": 0.062}, "partly_crystallised_but_counted_with_the_rest": {"stacks": "0 of 10", "cells_of_the_glass": "0 of 6"}, "definitions": "The barrier for holes is the channel's valence edge less the insulator's, and that for electrons is the insulator's conduction edge less the channel's. By our own rule, the glass's valence edge passes over one filled level for every 20 anions, which in oxides usually puts it 0.2 to 0.7 eV under the highest, and with nitrogen can put it further. Its conduction edge passes over up to as many empty levels that are spread over fewer than ten atoms.", "run_times": ["r²SCAN and HSE06 on the channel's crystal in our DFT code (8 atoms): 8 s on 16 vCPUs (Intel Xeon).", "melt, quench and vibrations of the glass with PET-MAD, 6 runs (96 atoms): 1,334 to 1,470 s each on 4 vCPUs (AMD EPYC).", "r²SCAN relaxation of the glass in our DFT code, 6 runs (96 atoms): 262 to 1,346 s each on 16 vCPUs (Intel Xeon).", "levels of the glass in our DFT code, once with HSE06 and twice with dielectric-dependent PBE0, 6 runs (96 atoms): 199 to 404 s each on 16 vCPUs (AMD EPYC).", "melt and quench of the insulator on the channel with PET-MAD, 10 runs (276 atoms): 1,074 to 2,753 s each on 16 vCPUs (AMD EPYC).", "r²SCAN relaxation of the stack in our DFT code, 10 runs (372 atoms): 170 to 690 s each on 16 vCPUs (AMD EPYC, Intel Xeon)."]}